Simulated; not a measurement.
{"formula": "Ti6NiBi2", "space_group": "P-62m", "property": "magnetic ground state among collinear orders", "method": {"name": "r²SCAN", "program": "dft", "known_error": "On metals with no moment on V to Ni or in an f shell in our tests, it told rightly whether a magnet has a net moment or is an antiferromagnet in 4 of 7, gave moments to 7 of 18 that have no magnetic order, and made weak magnets' moments several times too large. Its competing phases and elements may have used any of our builds. Put on one zero, their energies agreed within 0.13 meV per atom in nine of ten, but about one magnetic run in fifty ended in another state."}, "notes": ["The moments are spins alone, and a site's is that within a sphere whose radius is about 0.4 of its atom's shortest bond.", "A label such as Ti1 counts that element's sites, in the structure's order.", "The values with spin–orbit coupling rest on a further run, with no atom moved and the spins started along c. All the others leave it out.", "Plain r²SCAN's moments in the antiferromagnetic metals that we tested were about right where the measured ones are large, but 1 to 2 μB too high where those are about 2 μB or less. Plain r²SCAN also gives moments, small or large, to many metals that have no magnetic order."], "caution": "Some of these results are doubtful; see the notes after them.", "structure": {"cell": {"a": 7.345, "c": 3.554}, "sites": [["Ti", "3f", 0.3793, 0, 0], ["Ti", "3g", 0.7711, 0, 0.5], ["Ni", "1a", 0, 0, 0], ["Bi", "2d", "1/3", "2/3", 0.5]], "relaxed_in": "r²SCAN", "starting_structure": "a calculated one from the Open Quantum Materials Database"}, "values": {"magnetic_order": "antiferromagnetic", "kind_of_order_is_decided_in_this_method": true, "net_moment_μB_per_formula_unit": 0.0, "site_moments_μB": {"Ti1": [0.79, -0.79, 0.5, -0.5], "Ni": [0.22, -0.22]}, "with_spin_orbit": {"sizes_of_spin_moments_μB": {"Ti": {"from": 0.0, "to": 0.8}, "Ni": 0.22}}, "without_it_on_the_same_k_points": {"sizes_of_spin_moments_μB": {"Ti": {"from": 0.0, "to": 0.78}, "Ni": 0.22}}, "list_of_orders": [{"order": "the ground state's order (spins opposed in all of the Ti1–Ti1 pairs at 3.53 Å and 2/3 at 3.97 Å)", "energy_meV_per_magnetic_atom": -22}, {"order": "spins opposed in all of the Ti1–Ti1 pairs at 3.53 Å and none at 3.97 Å (0.3 μB on Ti)", "energy_meV_per_magnetic_atom": -4.1}, {"order": "no moments", "energy_meV_per_magnetic_atom": 0}]}, "ground_state": {"method": "r²SCAN", "program": "dft", "energy_above_hull_meV_per_atom": 12}, "notes_on_the_results": {"notes": ["By their coarse meshes of k-points, the list's energies can be several meV off.", "Spins are opposed in all of the Ti1–Ti1 pairs at 3.55 Å and in 2/3 at 3.98 Å. Only some starts reach its moments, and DFT often gives such a metal moments that the real one lacks, so this one's may not be real.", "This is the lowest state found from nine collinear starts. The list's distances and energies, per magnetic atom, are from rougher runs with fewer k-points, on the structure relaxed from parallel spins. With the two compared states relaxed and with the full k-points, this state lies 24 meV per magnetic atom below the state without moments. The atoms that count as magnetic here are half of the Ti.", "In its magnetic order, a distortion strains the crystal by up to 0.4% and shifts atoms by up to 0.02 Å, which is averaged out in the structure that is given."]}}